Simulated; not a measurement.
{"formula": "Mg2Au3Al", "space_group": "Cmmm", "property": "surface energy and work function", "of": {"face": "(1 1 0)", "termination": "half a plane of Au, with Mg at 0.74 Å, Au at 1.50 Å and Al at 2.16 Å beneath it as cut"}, "method": {"name": "r²SCAN on a slab", "program": "dft", "known_error": "In our r²SCAN tests, work functions were 0.2 eV too low on average and up to 0.7 (37 faces of 16 crystals), and five elements' mean surface energies within 21% of measurement; compounds' are untested."}, "notes": ["The surface stress is rough: in our test on one face of a metal, it went from 0.8 to 1.9 N/m with the mesh and the thickness.", "The cut leaves half of one plane on each side, and a face that ends in a whole plane can have very different values.", "The cut breaks 25.4 Mg–Au (2.81 to 2.88 Å), 8.5 Au–Al (2.79 Å), 8.5 Au–Au (3.12 Å) and 4.2 Mg–Mg (3.13 Å) bonds per nm², for the two new faces together.", "The slab is bare and stoichiometric. A learned potential (PET-OMat) chose its cut and starting positions, from which r²SCAN relaxed it. A reconstruction may have been missed, and no other thickness was tried.", "The values leave out spin–orbit coupling."], "values": {"surface_energy_J_per_m2": 1.04, "work_function_eV": 4.02, "tensile_surface_stress_averaged_over_directions_N_per_m": 2.0, "outer_atoms_move_out_from_slab_middle_A": {"Au": -0.32}}, "structure": {"cell": {"a": 4.556, "b": 13.851, "c": 3.234}, "sites": [["Mg", "4i", 0, 0.3277, 0], ["Au", "2c", 0.5, 0, 0.5], ["Au", "4j", 0, 0.1536, 0.5], ["Al", "2a", 0, 0, 0]], "relaxed_in": "r²SCAN", "starting_structure": "a calculated one from the Alexandria database", "slab": {"atoms": 48, "thickness_A": 17.3, "surface_cell": {"a": 3.23, "b": 14.58, "gamma": 90.0}}}, "ground_state": {"method": "r²SCAN", "program": "dft", "energy_above_hull_meV_per_atom": 26, "magnetic_order": "none"}, "notes_on_the_results": {"notes": ["Another cut of this face gives 1.05 J/m², as the mean of its two sides."]}, "run_times": {"this_property": ["The learned potential PET-OMat, first guess at the structure, which DFT may not use (6 atoms): 7 s on 4 vCPUs (AMD EPYC).", "The learned potential PET-OMat, screening and relaxations of candidate slabs, 3 runs (at most 112 atoms): from 41 s (1 face) to 3.1 min (13 faces) on 16 vCPUs, summing to 4.5 min.", "r²SCAN relaxation in a fixed cell, 6 runs (cell with vacuum, 4 steps): from 23 s (12 atoms, 96 k-points) to 2.4 min (60 atoms, 24 k-points) on 16 vCPUs, summing to 7.3 min.", "r²SCAN single point (12 atoms, 204 k-points, cell with vacuum): 57 s on 4 vCPUs (Intel Xeon).", "r²SCAN single point, 10 runs: from 8 s (6 atoms, 2,040 k-points) to 2.7 min (60 atoms, 54 k-points, cell with vacuum) on 16 vCPUs, summing to 9.6 min.", "Together these used 5.8 vCPU-hours.", "These runs were for 6 cuts of its faces together."]}}